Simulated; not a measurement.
{"formula": "Sr2RuZnN", "space_group": "P4/mmm", "property": "Bader charges", "method": {"name": "r²SCAN, with Bader's analysis of the density", "program": "our DFT code", "known_error": "In our tests on over 100 crystals, our DFT code's and VASP's mean charges of an element differed by 0.01 e in the median, and by about 0.3 e at most, in perchlorates, where our DFT code's match a calculation with all the electrons."}, "notes": ["A Bader charge is not an oxidation state: in a salt it's usually smaller, and in an alloy it also counts how the atoms share the space.", "Our own script averages the atoms' charges, and gives any maximum of the density on a bond between two like atoms of a non-metal or metalloid to those atoms.", "Electrons between the atoms, as in an electride, count as an atom's unless the density has a maximum there."], "values": {"mean_charges_e": {"Sr": 1.32, "Ru": -0.37, "Zn": -0.87, "N": -1.41}, "mean_basin_volumes_Å3": {"Sr": 19.2, "Ru": 27.4, "Zn": 31.1, "N": 13.2}}, "structure": {"cell": {"a": 5.382, "c": 3.797}, "sites": [["Sr", "2e", 0, 0.5, 0.5], ["Ru", "1a", 0, 0, 0], ["Zn", "1c", 0.5, 0.5, 0], ["N", "1b", 0, 0, 0.5]], "relaxed_in": "r²SCAN", "starting_structure": "a calculated one from the Alexandria database"}, "ground_state": {"method": "r²SCAN", "program": "our DFT code", "energy_above_hull_meV_per_atom": 68, "magnetic_order": "none"}, "run_times": {"this_property": ["Our DFT code, r²SCAN single point with Bader charges (5 atoms, 784 k-points): 12 s on 4 vCPUs (AMD EPYC)."]}}